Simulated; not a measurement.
{"step": "CHCO* + O* → CCO* + OH*", "face": "Cu(111)", "about": "Part of a network of reactions for the thermal atomic layer deposition of Cu on itself. The slab was cut from the crystal at rev-vdW-DF2's lattice (a = 3.608 Å), and is 6.2 Å thick, with its lowest 50% of atoms held. In rev-vdW-DF2's tests of this slab with Cl, CO and an adatom, a finer k-mesh than the energies' moved an energy of adsorption by up to 0.02 eV (1.4%), a wider cell (where the site was the same) by 0.03 eV (2.2%), and more held layers by 0.04 eV (3.0%), where the percentages are of those energies' mean size.", "method": "Plane-wave PAW DFT in our DFT code. rev-vdW-DF2 made the structures and vibrations, from starts that learned potentials proposed, and r²SCAN+rVV10, optB88-vdW and RPBE are single points on those structures. optB88-vdW is close kin to rev-vdW-DF2, so their agreement shows little, and RPBE has no dispersion, so it binds large fragments too weakly. A star marks what is adsorbed. Each fragment is alone in its cell on a clean face, where a film that grows is crowded and rough. Energies are electronic, with no zero-point energy unless they say so. The slab is Cu64, with its lowest 32 atoms held, in a cell of 0.90 nm² by 22.5 Å, with a dipole correction. Its k-mesh is 2×2 shifted for structures and 4×4 shifted for energies, which are extrapolated from a Gaussian smearing of 0.2 eV. Each energy had a search for lower electronic states. rev-vdW-DF2's also tested for a magnet, and the other methods have spin only where it found one. Wavenumbers are with the slab held still, so by the reduced mass the stretch of a bond to one of its atoms is too low, by up to about half where that atom is much the lighter. Reactants and products are each at their lowest found, and apart, from runs that aren't among those timed here. Atoms count as bonded within 1.22 times the sum of their covalent radii plus 0.1 Å, and hollows of different stacking aren't told apart.", "search": "The learned potential PET-MAD began 18 scans and 40 guesses with the bonds half made, and refined the lowest, which it also tried at 24 other places. Another learned potential climbed from 32 copies of the lowest tops. DFT tried 2 of the lowest paths, and a lower one may exist. Moves between sites and conformers are taken to be faster than the step. One calculator jumped between all these structures, which is the likely cause of any warning on its trajectory's energy.", "known_errors": ["Against 15 barriers of small molecules on Ru, Rh, Ir and NiAl, derived from measurements (three are those of functionals that match molecular beams, one of them RPBE), the mean absolute error was 0.41 eV (46% of the mean size) in rev-vdW-DF2, 0.50 (55%) in r²SCAN+rVV10, 0.35 (39%) in optB88-vdW and 0.16 (18%) in RPBE. On average rev-vdW-DF2 put the 7 from the gas 0.56 eV (77%) too low, the 5 splittings on the surface 0.29 eV (31%) too low and the 3 recombinations 0.28 eV (22%) too high. In rev-vdW-DF2, 29 differences between them of over 0.2 eV (0.87 on average) were 58% off, and 86% had the right sign. So rev-vdW-DF2 missed our pass mark (0.2 eV and 25%, with differences under 50% off and 85% right in sign). RPBE met it. Trends between faces are barely tested. No measured case had a halogen, a precursor or a large ligand, or was on Mo or a silicide.", "A random 162 steps were searched again on PET-MAD alone, about three times as hard and from another seed. In rev-vdW-DF2 its top was over 0.1 eV lower (about 14% of a typical barrier) in 24, and that much higher in 11. Only 10 of the lower ones were converged saddles that lead to the products, and those were at most 0.5 eV lower.", "As a test of the program alone, VASP made r²SCAN+rVV10 single points on the same structures for 1099 steps of smaller fragments without spin. Its barriers differed from our DFT code's by a mean 0.004 eV (0.6% of their mean size), and by at most 0.03."], "outcome": "The top is a saddle that was converged on DFT's forces, with a negative curvature along its mode. DFT relaxations from its two sides gave the structures before and after it. Those could stop at 0.05 eV/Å, so either may be a shelf and no true minimum.", "top_above_the_reactants_eV": {"rev-vdW-DF2": 0.51, "r²SCAN+rVV10": 0.54, "optB88-vdW": 0.56, "RPBE": 0.53, "range": "0.05 eV, 9% of their mean size (0.05 eV without RPBE)"}, "reaction_energy_eV": {"rev-vdW-DF2": -0.58, "r²SCAN+rVV10": -0.65, "optB88-vdW": -0.55, "RPBE": -0.56, "range": "0.10 eV, 17% of their mean size (0.10 eV without RPBE)", "signs": "agree"}, "rates": {"about": "By transition-state theory, at kT/h over the highest in free energy of the top and the two sides, with no tunnelling, diffusion or count of equivalent paths. Where two fragments meet, a constant is per site, and is to be multiplied by both coverages. The adsorbate's atoms vibrate harmonically on a rigid slab, with imaginary modes and those under 50 cm⁻¹ raised to that, which understates the entropy of what is loosely bound.", "°C": [200, 300, 400], "forward": {"rev-vdW-DF2_zero_point_change_to_the_top_eV": -0.12, "rev-vdW-DF2_prefactor_over_the_top_at_300_°C_per_s": "4.2e+12", "log10_rate_constant_per_s": {"rev-vdW-DF2": [8.5, 9.3, 9.8], "r²SCAN+rVV10": [8.2, 9.0, 9.6], "optB88-vdW": [7.9, 8.7, 9.4], "RPBE": [8.3, 9.1, 9.6], "range": [0.6, 0.6, 0.4], "range_without_RPBE": [0.6, 0.6, 0.4]}}, "backward": {"rev-vdW-DF2_zero_point_change_to_the_top_eV": -0.13, "rev-vdW-DF2_prefactor_over_the_top_at_300_°C_per_s": "4.8e+12", "log10_rate_constant_per_s": {"rev-vdW-DF2": [2.5, 4.3, 5.6], "r²SCAN+rVV10": [1.5, 3.5, 4.8], "optB88-vdW": [2.3, 4.1, 5.4], "RPBE": [2.5, 4.3, 5.6], "range": [1.0, 0.8, 0.8], "range_without_RPBE": [1.0, 0.8, 0.8]}}}, "in_rev-vdW-DF2": {"apart": {"CHCO*": "C to 2 Cu", "O*": "O to 3 Cu", "CCO*": "C to 3 Cu", "OH*": "O to 3 Cu"}, "along_the_path": {"before": {"eV_against_the_top_on_the_structures_mesh": -0.56, "parting_C1–H2_Å": 1.1, "forming_H2–O5_Å": 2.49, "bonded": "C to 2 Cu; O to 3 Cu"}, "top": {"eV_against_the_top_on_the_structures_mesh": 0.0, "parting_C1–H2_Å": 1.34, "forming_H2–O5_Å": 1.32, "bonded": "C to 3 Cu; O to 3 Cu"}, "after": {"eV_against_the_top_on_the_structures_mesh": -1.05, "parting_C1–H2_Å": 4.02, "forming_H2–O5_Å": 0.97, "bonded": "C to 3 Cu; O to 3 Cu"}}, "at_the_top": {"bonds_to_the_slab_Å": {"C1–Cu(s)": [2.0, 2.08, 2.13], "O5–Cu(s)": [1.91, 1.93, 2.13]}, "own_bonds_Å": {"C1–H2": 1.34, "C1–C3": 1.32, "C3–O4": 1.17}, "bader_charge_e": -1.29, "bader_charges_e": {"C1": -0.41, "H2": 0.4, "C3": 0.81, "O4": -1.07, "O5": -1.01}, "work_function_eV": {"clean": 5.02, "with_it": 5.51}, "d_band_centre_of_the_bonded_atoms_when_clean_eV": -2.44, "largest_move_of_a_slab_atom_Å": 0.15, "wavenumbers_cm-1": "1308i 45 63 155 269 283 334 398 529 562 597 970 1228 1294 2074", "structure_Å": "C1 0.00 0.00 1.46; H2 -0.63 1.17 1.66; C3 0.21 -0.66 2.58; O4 0.38 -1.21 3.61; O5 -1.25 2.28 1.28; Cu(s) -1.46 0.58 0.01; Cu(s) -0.09 -1.54 0.07; Cu(s) 1.29 0.67 0.08; Cu(s) -2.68 2.89 0.14; Cu(s) 0.00 2.99 0.03"}}, "run_times": ["a search for a fragment's poses with the learned potential PET-MAD (68 atoms): 314 s on 16 vCPUs (AMD EPYC).", "a search for a step's saddles with the learned potential PET-MAD (69 atoms): 543 s on 16 vCPUs (AMD EPYC).", "rev-vdW-DF2 search for a saddle and its ends in our DFT code, with the learned potential PET-MAD choosing the steps (69 atoms): 718 s on 16 vCPUs (Intel Xeon).", "rev-vdW-DF2 relaxation of a slab in our DFT code (64 atoms): 33 s on 16 vCPUs (AMD EPYC).", "rev-vdW-DF2 single point on a slab in our DFT code, with a search for lower electronic states, 3 runs (64 to 69 atoms): 61 to 339 s each on 16 vCPUs (AMD EPYC, Intel Xeon).", "r²SCAN+rVV10 single point on a slab in our DFT code, with a search for lower electronic states, 2 runs (64 to 69 atoms): 150 to 156 s each on 16 vCPUs (AMD EPYC).", "optB88-vdW single point on a slab in our DFT code, with a search for lower electronic states, 2 runs (64 to 69 atoms): 49 to 51 s each on 16 vCPUs (AMD EPYC).", "RPBE single point on a slab in our DFT code, with a search for lower electronic states, 2 runs (64 to 69 atoms): 42 to 47 s each on 16 vCPUs (AMD EPYC).", "searches for saddles and their ends with a learned potential, and not DFT (69 atoms): 15 s on one shared H100.", "rev-vdW-DF2 force constants of an adsorbate by finite differences in our DFT code (69 atoms): 418 s on 16 vCPUs (AMD EPYC)."]}